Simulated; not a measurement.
{"formula": "AgFeCr4Se8", "space_group": "F-43m", "property": "refractive index and optical absorption", "method": {"name": "r²SCAN by independent particles, moved to HSE06's gap, without excitons, local fields, phonons or spin–orbit coupling", "program": "dft", "known_error": "We have no test on magnets, and in our tests on 54 other crystals with direct gaps over 1.2 eV, it missed the refractive index measured below the gap by 3% on average."}, "notes": ["In a magnet one shift for all transitions is crude, and those within an ion's own shell, which colour many such crystals, are missing.", "HSE06 can open a false gap in a magnetic chalcogenide, pnictide or intermetallic compound of V, Cr, Fe, Co or Ni that is really a metal, or make a real gap far too wide: in one of our tests three times the measured one.", "The onsets share the error of HSE06's gap. In our tests on 44 magnetic insulators of 3d metals, HSE06 missed the measured gap, mostly an edge of absorption, by 0.7 eV on average, and was usually too wide.", "The remaining notes are on the crystal's structure and ground state.", "r²SCAN's large moments can open a gap in a chalcogenide or pnictide of Fe, Co or Ni that is really a metal, as FeSe is, though a real gap may also be over twice as wide.", "r²SCAN can choose the wrong magnetic order, or give one to a crystal that really has none."], "caution": "Some of these results are doubtful; see the notes after them.", "values": {"refractive_index_at_long_wavelengths": 3.5, "electronic_permittivity": 12.3, "refractive_index_at_589_nm": 2.94, "abbe_number": null, "onset_of_direct_absorption_at_1_per_μm_eV": 1.33, "onset_above_band_gap_eV": 0.68, "onset_of_direct_absorption_at_10_per_μm_eV": 1.5, "direct_absorption_at_589_nm_per_μm": 29, "efficiency_of_an_ideal_solar_cell_0.5_μm_thick_by_direct_absorption_percent": 11.7}, "structure": {"cell": {"a": 10.6}, "sites": [["Ag", "4a", 0, 0, 0], ["Fe", "4c", 0.25, 0.25, 0.25], ["Cr", "16e", 0.6268, 0.6268, 0.6268], ["Se", "16e", 0.3826, 0.3826, 0.3826], ["Se", "16e", 0.8614, 0.8614, 0.8614]], "relaxed_in": "r²SCAN", "starting_structure": "a calculated one, made by putting other elements into a structure from the Materials Project or the Crystallography Open Database and relaxing it with the learned potential PET-OMat"}, "ground_state": {"method": "r²SCAN", "program": "dft", "energy_above_hull_meV_per_atom": 0, "magnetic_order": "ferrimagnetic"}, "notes_on_the_results": {"notes": ["Every transition is moved up by 0.63 eV, which makes the least direct gap 1.33 eV, as in HSE06. The band gap in HSE06 is 0.65 eV, and without a phonon or the flip of a spin nothing is absorbed between the two.", "The transition across r²SCAN's least direct gap, at X, is weak: its Kane energy 2|p|²/m is 0.56 eV, as a mean over polarisations. That is summed over the 2 transitions within about 0.03 eV of the lowest. The first transition at that point whose mean Kane energy is 1 eV or more lies 0.20 eV higher.", "Up to 8 eV, the mean ε₂, smoothed, has peaks of 16 at 1.7 eV, 12 at 4.2 eV and 7.4 at 5.8 eV.", "Light of 589 nm lies above the direct gap, so the index there is the real part of a complex one, which we haven't tested and which can change fast with the wavelength. The index doesn't rise from 656 nm to 486, where it is 3.52 and 2.89, so it has no Abbe number.", "Sunlight (AM1.5G) offers 61.1 mA/cm² above the band gap of 0.65 eV, of which a film 500 nm thick on a mirror, with no reflection at its front, absorbs 35.0 by direct transitions. With only the radiative loss of a perfect absorber with that gap, a film's efficiency would be 11.7%."]}, "run_times": {"this_property": ["HSE06 single point with band energies (14 atoms, 3×3×3 k-mesh, bands at 5 k-points, spin-polarised): 1.9 min on 16 vCPUs (AMD EPYC).", "PBEsol+U single point, 6 runs (14 atoms, 2×2×2 k-mesh, spin-polarised): 8 s to 16 min each on 4 vCPUs, summing to 24 min.", "PBEsol+U search for the lowest filling of the orbitals (14 atoms, 2×2×2 k-mesh, spin-polarised, light settings): 5.7 min on 4 vCPUs (Intel Xeon Platinum 8488C).", "PBEsol+U single point, 2 runs (14 atoms, 2×2×2 k-mesh, spin-polarised): 6 to 23 s each on 4 vCPUs (Intel Xeon).", "PBEsol+U single point, with its SCF unconverged (14 atoms, 2×2×2 k-mesh, spin-polarised): 99 s on 4 vCPUs (Intel Xeon Platinum 8488C).", "HSE06 single point with band energies (14 atoms, 3×3×3 k-mesh, bands at 5 k-points, spin-polarised): 4.7 min on 16 vCPUs (AMD EPYC).", "r²SCAN single point with independent-particle optics, 2 runs (14 atoms, 5×5×5 k-mesh, spin-polarised): 85 s (1 k-point for the optics, 46 empty bands) and 13 min (82 empty bands) on 4 vCPUs (AMD EPYC).", "Together these used 4.8 vCPU-hours."]}}